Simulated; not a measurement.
{"formula": "MgSO4·4H2O", "space_group": "P2_1/c", "property": "orbital make-up of the electronic states", "method": {"name": "r²SCAN+rVV10, with Löwdin's projections of the states", "program": "our DFT code", "known_error": "In our tests on 61 crystals, our DFT code and VASP agreed within 0.05 eV on a centre and 1 point on a share nine times in ten, but another choice of orbitals often changes a share by 10 to 60% of itself, and typically moves a centre by 0.1 eV, or by 0.3 for an early metal's d and 0.7 for a metal's p."}, "notes": ["Our DFT code projects the states on free atoms' orbitals, made orthogonal by Löwdin's method, and our own script averages over energy, so counts and shares are approximate.", "A shell's centre is the mean energy of the middle 80% of its filled states, over all its element's atoms, and its marks are the means around their 10% and 90% points. Its count includes its share of the bonds, so a formally empty shell has one too.", "What a shell has below the lowest energy that is counted, as in the 2s bands of N, O and F, is left out, so its count can be short.", "Energies are from the valence-band top, and states are counted down to −12 eV. A shell may have gaps between its marks, so its centre is a mean and needn't be a level. Weight in a distant band can pull a mark far out, and the centre too.", "The shares of the highest filled and the lowest empty state are means over any states that are degenerate with them. Those within 0.3 eV can differ, since a flatter band nearby can outweigh that state.", "The remaining notes are on the crystal's structure and ground state.", "In a crystal of molecules, the gap in r²SCAN+rVV10 was typically 35 to 45% narrower than by G₀W₀ in our tests."], "caution": "Some of these results are doubtful; see the notes after them.", "values": {"filled_shells": {"H 1s": {"electrons_per_atom": 0.4, "centre_eV": -6.6, "lower_mark_eV": -7.7, "upper_mark_eV": -3.8}, "S 3p": {"electrons_per_atom": 1.2, "centre_eV": -5.75, "lower_mark_eV": -7.1, "upper_mark_eV": -3.6}, "O 2p": {"electrons_per_atom": 5.0, "centre_eV": -2.98, "lower_mark_eV": -7.0, "upper_mark_eV": -0.3}}, "shares_within_0.3_eV_of_the_valence_band_top_percent": {"O 2p": 99, "the rest": 1}, "shares_within_0.3_eV_of_the_conduction_band_bottom_percent": {"H 1s": 42, "O 2p": 4, "the rest": 54}, "shares_of_the_highest_filled_state_percent": {"O 2p": 99, "the rest": 1}, "shares_of_the_lowest_empty_state_percent": {"H 1s": 42, "O 2p": 2, "the rest": 56}}, "structure": {"cell": {"a": 5.794, "b": 13.444, "c": 9.681, "beta": 126.13}, "sites": [["Mg", "4e", 0.151, 0.1038, 0.2228], ["H", "4e", 0.0428, 0.7362, 0.7199], ["H", "4e", 0.1076, 0.0872, 0.483], ["H", "4e", 0.1359, 0.5223, 0.1701], ["H", "4e", 0.1418, 0.1911, 0.7247], ["H", "4e", 0.3362, 0.6839, 0.0401], ["H", "4e", 0.3803, 0.094, 0.0439], ["H", "4e", 0.3597, 0.5958, 0.942], ["H", "4e", 0.4698, 0.1914, 0.1529], ["S", "4e", 0.3714, 0.6076, 0.6738], ["O", "4e", -0.0067, 0.0783, 0.3594], ["O", "4e", 0.0373, 0.2494, 0.2174], ["O", "4e", 0.2399, 0.5471, 0.7391], ["O", "4e", 0.2572, 0.5757, 0.4981], ["O", "4e", 0.3132, 0.7135, 0.6795], ["O", "4e", 0.3172, 0.1424, 0.0891], ["O", "4e", 0.3135, 0.0907, 0.715], ["O", "4e", 0.4437, 0.6243, 0.055]], "relaxed_in": "r²SCAN+rVV10", "starting_structure": "a measured one from the Crystallography Open Database"}, "ground_state": {"method": "r²SCAN+rVV10", "program": "our DFT code", "energy_above_hull_meV_per_atom": 1, "magnetic_order": "none"}, "notes_on_the_results": {"notes": ["The rest of the states lies in shells that aren't named, such as most elements' outer s, or in no orbital, as between the atoms. At the conduction-band bottom it is so large that the named shells are a poor description. Most metals' empty p shells aren't projected on, so their neighbours' counts and shares take in part of that weight."]}, "run_times": {"this_property": ["Our DFT code, r²SCAN+rVV10 single point with density of states (72 atoms, 60 k-points, 350-point k-mesh for the density of states): 2.7 min on 16 vCPUs (Intel Xeon)."]}}